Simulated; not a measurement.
{"formula": "YB12H12", "space_group": "C2/c", "property": "electric field gradients and quadrupole couplings", "method": {"name": "r²SCAN", "program": "dft", "known_error": "In our tests on 74 crystals, none a known magnet or with a U, 83 quadrupole couplings lay typically 10% from the measured ones, but small ones can be far off, and in four salts with nearly degenerate d orbitals Fe's Mössbauer splittings were mostly 1.6 to 3 times too large."}, "notes": ["The gradients are for atoms at rest. Vzz is the tensor's principal value of largest size. A coupling is the size of eQVzz/h, for the isotope's tabulated quadrupole moment Q (Stone, IAEA, INDC(NDS)-0833, 2021). A site's number counts its element's sites in the structure's order.", "The gradients are those of the magnetic state, whose order, uneven filling of the orbitals or slight distortion can give a site a gradient or an asymmetry that the structure's symmetry forbids. Where it makes a site's atoms differ, the largest is given. An NQR line leaves out the hyperfine field of that order, which would split it.", "Our tests had no ²H.", "The remaining notes are on the crystal's structure and ground state.", "r²SCAN can choose the wrong magnetic order, or give one to a crystal that really has none."], "caution": "Some of these results are doubtful; see the notes after them.", "structure": {"cell": {"a": 6.683, "b": 12.378, "c": 12.407, "beta": 91.78}, "sites": [["Y", "4e", 0, 0.1907, 0.25], ["B", "8f", 0.0429, 0.1408, 0.8867], ["B", "8f", 0.0874, 0.0258, 0.8051], ["B", "8f", 0.0889, 0.2567, 0.805], ["B", "8f", 0.1582, 0.2119, 0.6755], ["B", "8f", 0.1615, 0.0689, 0.6742], ["B", "8f", 0.2384, 0.1407, 0.7932], ["H", "8f", 0.0761, 0.1413, -0.0187], ["H", "8f", 0.0913, 0.3576, 0.1718], ["H", "8f", 0.1545, 0.0545, 0.3486], ["H", "8f", 0.1605, 0.3378, 0.8435], ["H", "8f", 0.2239, 0.4804, 0.3779], ["H", "8f", 0.2254, 0.2392, 0.3808]], "relaxed_in": "r²SCAN", "starting_structure": "a guess, made by putting other elements into another crystal's structure, and relaxing or resizing it with learned potentials"}, "values": {"sites": {"Y": {"Vzz_1e21_V_per_m2": -5.69, "asymmetry": 0.85}, "B1": {"Vzz_1e21_V_per_m2": -1.24, "asymmetry": 0.25, "Vzz_axis": "towards a neighbouring H", "isotope": "11B", "quadrupole_coupling_size_MHz": 1.22, "highest_NQR_line_MHz": 0.617}, "B2": {"Vzz_1e21_V_per_m2": -0.4, "asymmetry": 0.27, "Vzz_axis": "towards a neighbouring H", "isotope": "11B", "quadrupole_coupling_size_MHz": 0.397, "highest_NQR_line_MHz": 0.201}, "B3": {"Vzz_1e21_V_per_m2": -0.75, "asymmetry": 0.27, "Vzz_axis": "towards a neighbouring H", "isotope": "11B", "quadrupole_coupling_size_MHz": 0.74, "highest_NQR_line_MHz": 0.374}, "B4": {"Vzz_1e21_V_per_m2": -0.45, "asymmetry": 0.25, "Vzz_axis": "at 15° to the line to its nearest atom, an H", "isotope": "11B", "quadrupole_coupling_size_MHz": 0.442, "highest_NQR_line_MHz": 0.223}, "B5": {"Vzz_1e21_V_per_m2": -1.22, "asymmetry": 0.17, "Vzz_axis": "towards a neighbouring H", "isotope": "11B", "quadrupole_coupling_size_MHz": 1.2, "highest_NQR_line_MHz": 0.603}, "B6": {"Vzz_1e21_V_per_m2": -0.54, "asymmetry": 0.45, "Vzz_axis": "towards a neighbouring H", "isotope": "11B", "quadrupole_coupling_size_MHz": 0.525, "highest_NQR_line_MHz": 0.272}, "H1": {"Vzz_1e21_V_per_m2": 2.02, "asymmetry": 0.01, "isotope": "2H", "quadrupole_coupling_size_MHz": 0.14, "highest_NQR_line_MHz": 0.105}, "H2": {"Vzz_1e21_V_per_m2": 1.85, "asymmetry": 0.17, "isotope": "2H", "quadrupole_coupling_size_MHz": 0.128, "highest_NQR_line_MHz": 0.101}, "H3": {"Vzz_1e21_V_per_m2": 1.83, "asymmetry": 0.19, "isotope": "2H", "quadrupole_coupling_size_MHz": 0.127, "highest_NQR_line_MHz": 0.101}, "H4": {"Vzz_1e21_V_per_m2": 1.86, "asymmetry": 0.1, "isotope": "2H", "quadrupole_coupling_size_MHz": 0.128, "highest_NQR_line_MHz": 0.099}, "H5": {"Vzz_1e21_V_per_m2": 2.03, "asymmetry": 0.02, "isotope": "2H", "quadrupole_coupling_size_MHz": 0.14, "highest_NQR_line_MHz": 0.106}, "H6": {"Vzz_1e21_V_per_m2": 1.63, "asymmetry": 0.22, "isotope": "2H", "quadrupole_coupling_size_MHz": 0.113, "highest_NQR_line_MHz": 0.091}}}, "ground_state": {"method": "r²SCAN", "program": "dft", "energy_above_hull_meV_per_atom": 0, "magnetic_order": "antiferromagnetic"}, "notes_on_the_results": {"notes": ["By Löwdin's projections, B1's p orbital along the axis of Vzz holds 0.98 electrons, and the two across it 0.70 each on average; B3's p orbital along the axis of Vzz holds 0.94 electrons, and the two across it 0.74 each on average; B5's p orbital along the axis of Vzz holds 0.98 electrons, and the two across it 0.71 each on average. These counts move charge from anions to cations, so they compare only between sites with like neighbours, and to about 0.03 electron. In our tests such counts followed large changes of a gradient, but not always those of about 10%.", "Where the asymmetry is near 1, Vzz's sign and axis say little.", "The remaining notes are on the crystal's structure and ground state.", "Where a spin is spread over several atoms, as here, the gap in r²SCAN was typically about half of HSE06's in our tests."]}, "run_times": {"this_property": ["r²SCAN single point with electric field gradients (50 atoms, 75 k-points, spin-polarised): 62 s on 16 vCPUs (AMD EPYC).", "r²SCAN single point (50 atoms, 75 k-points, spin-polarised): 92 s on 16 vCPUs (Intel Xeon).", "Together these used 41 vCPU-minutes."]}}